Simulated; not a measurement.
{"formula": "SrGeTeO6", "space_group": "P312", "property": "elastic stiffness", "method": {"name": "r²SCAN, from the stresses under strains of about 1% with the atoms relaxed, at 0 K", "program": "dft", "known_error": "In our tests of r²SCAN on semiconductors and insulators without moments, the bulk modulus was typically 6% from the measured one (167 crystals), and the shear modulus 4%, mostly too high (57)."}, "notes": ["The constants are the independent ones, in Voigt's notation, with x along a and y in the plane of a and b.", "The first three moduli are a polycrystal's, as Hill's means of Reuss's and Voigt's bounds, and they give the sound speeds and the Debye temperature. The hydrostatic bulk modulus is a single crystal's, in the limit of zero pressure. The minimum conductivity is Cahill's estimate of what vibrations alone would carry in the same solid fully disordered, at high temperature, and isn't the crystal's.", "An elastically stable crystal can still have unstable vibrations.", "The values leave out spin–orbit coupling.", "The remaining notes are on the crystal's structure and ground state.", "The gap in r²SCAN is typically 20 to 30% too narrow, by our tests."], "structure": {"cell": {"a": 5.079, "c": 5.44}, "sites": [["Sr", "1a", 0, 0, 0], ["Ge", "1d", "1/3", "2/3", 0.5], ["Te", "1f", "2/3", "1/3", 0.5], ["O", "6l", 0.004, 0.3823, 0.6977]], "relaxed_in": "r²SCAN", "starting_structure": "a measured one from the Crystallography Open Database"}, "values": {"bulk_modulus_GPa": 112, "shear_modulus_GPa": 56.2, "young_modulus_GPa": 144, "poisson_ratio": 0.28, "elastically_stable": true, "elastic_constants_GPa": {"C11": 260, "C12": 111, "C13": 55.7, "C33": 129, "C44": 45.2, "C15": -19.9}, "density_g_per_cm3": 5.24, "hydrostatic_bulk_modulus_GPa": 102, "bulk_modulus_bounds_GPa": [102, 121], "shear_modulus_bounds_GPa": [51.0, 61.4], "universal_anisotropy_index": 1.2, "bulk_over_shear_modulus": 1.99, "young_moduli_along_x_y_z_GPa": [187, 187, 112], "linear_compressibilities_along_x_y_z_per_TPa": [1.76, 1.76, 6.25], "longitudinal_sound_speed_km_per_s": 5.97, "transverse_sound_speed_km_per_s": 3.27, "mean_sound_speed_km_per_s": 3.65, "debye_temperature_K": 456, "minimum_lattice_thermal_conductivity_W_per_m_K": 1.2}, "ground_state": {"method": "r²SCAN", "program": "dft", "energy_above_hull_meV_per_atom": 0, "magnetic_order": "none"}, "run_times": {"this_property": ["r²SCAN relaxation in a fixed cell for the elastic constants, 4 runs (9 atoms, 6×6×6 k-mesh): from 16 s (6 steps) to 41 s (7 steps) on 16 vCPUs (AMD EPYC), summing to 1.9 min.", "r²SCAN relaxation in a fixed cell for the elastic constants (9 atoms, 6×6×6 k-mesh, 1 step): 18 s on 4 vCPUs (Intel Xeon).", "Together these used 32 vCPU-minutes."]}}